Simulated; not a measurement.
{"formula": "BaCO3", "space_group": "Pnma", "property": "effective masses", "method": {"name": "r²SCAN without spin–orbit coupling or phonons, as the bare bands' conductivity masses, averaged over each edge's carriers at 300 K", "program": "The DFT code and BoltzTraP2 26.3.1"}, "notes": ["A carrier's mass is the harmonic mean over directions.", "The distance to the next band is the least at one k-point, among the states within 0.1 eV of the edge.", "Values are capped at 50 mₑ. A heavier mass is only rough, and the interpolation's noise can make it far too light.", "The remaining notes are on the crystal's structure and ground state.", "The gap in r²SCAN is typically 20 to 30% too narrow, by our tests."], "caution": "Some of these results are doubtful; see the notes after them.", "values": {"electron_mass_mₑ": 0.94, "electron_masses_by_direction_mₑ": {"along c": 0.78, "along b": 1.0, "along a": 1.1}, "electron_density_of_states_mass_mₑ": 0.93, "effective_density_of_conduction_states_at_300_K_per_cm3": 2.3e+19, "conduction_bottom_at": "Γ", "distance_to_the_next_conduction_band_eV": 0.65, "hole_mass_mₑ": 3.6, "hole_masses_by_direction_mₑ": {"along b": 1.9, "along c": 3.3, "along a": "over 50"}, "hole_density_of_states_mass_mₑ": 6.7, "effective_density_of_valence_states_at_300_K_per_cm3": 4.3e+20, "valence_top_at": "Γ", "distance_to_the_next_valence_band_eV": 0.0}, "structure": {"cell": {"a": 6.4, "b": 5.333, "c": 8.942}, "sites": [["Ba", "4c", 0.2456, 0.25, 0.0838], ["C", "4c", 0.0824, 0.25, 0.7438], ["O", "4c", 0.0896, 0.25, 0.5998], ["O", "8d", 0.0824, 0.0406, 0.8161]], "relaxed_in": "r²SCAN", "starting_structure": "a measured one from the Crystallography Open Database"}, "ground_state": {"method": "r²SCAN", "program": "dft", "energy_above_hull_meV_per_atom": 0, "magnetic_order": "none"}, "notes_on_the_results": {"notes": ["Holes, whose edge lies at Γ: 1.95 mₑ along b, 3.33 along c and 52 along a, with a harmonic mean of 3.60. Their density-of-states mass, with all bands and valleys, is 6.68 mₑ. At the edge's own wavevector, the next band lies 0.05 eV lower. Among the states within 0.1 eV of the edge, that vertical distance falls to zero."], "on_the_method": {"known_error": "We have no test on bands as narrow as its holes', whose masses depend strongly on the functional, and whose real carriers often hop as small polarons, while in our tests the electrons' masses of 12 semiconductors were 8% off HSE06's."}}, "run_times": {"this_property": ["r²SCAN single point with band energies, 5 runs (20 atoms, 36 k-points): from 4 s (bands at 42 k-points) to 19 s (bands at 320 k-points) on 16 vCPUs, summing to 71 s.", "BoltzTraP2, band interpolation and Boltzmann transport (20 atoms, 5 bands, 361 irreducible k-points): 4 s on 4 vCPUs (Intel Xeon).", "Together these used 19 vCPU-minutes."]}}